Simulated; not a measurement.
{"formula": "LiGaSi2O6", "space_group": "P2_1/c", "property": "orbital make-up of the electronic states", "method": {"name": "r²SCAN, with Löwdin's projections of the states", "program": "our DFT code", "known_error": "In our tests on 61 crystals, our DFT code and VASP agreed within 0.05 eV on a centre and 1 point on a share nine times in ten, but another choice of orbitals often changes a share by 10 to 60% of itself, and typically moves a centre by 0.1 eV, or by 0.3 for an early metal's d and 0.7 for a metal's p."}, "notes": ["Our DFT code projects the states on free atoms' orbitals, made orthogonal by Löwdin's method, and our own script averages over energy, so counts and shares are approximate.", "A shell's centre is the mean energy of the middle 80% of its filled states, over all its element's atoms, and its marks are the means around their 10% and 90% points. Its count includes its share of the bonds, so a formally empty shell has one too.", "What a shell has below the lowest energy that is counted, as in the 2s bands of N, O and F, is left out, so its count can be short.", "Energies are from the valence-band top, and states are counted down to −12 eV, or −17 for Ga 4s. A shell may have gaps between its marks, so its centre is a mean and needn't be a level. Weight in a distant band can pull a mark far out, and the centre too.", "The shares of the highest filled and the lowest empty state are means over any states that are degenerate with them. Those within 0.3 eV can differ, since a flatter band nearby can outweigh that state.", "The remaining notes are on the crystal's structure and ground state.", "The gap in r²SCAN is typically 20 to 30% too narrow, by our tests."], "caution": "Some of these results are doubtful; see the notes after them.", "structure": {"cell": {"a": 9.166, "b": 8.599, "c": 5.234, "beta": 102.33}, "sites": [["Li", "4e", 0.2487, 0.0069, 0.0161], ["Ga", "4e", 0.2503, 0.6502, 0.0179], ["Si", "4e", 0.0482, 0.1594, 0.2732], ["Si", "4e", 0.4503, 0.1603, 0.6969], ["O", "4e", 0.1095, 0.2323, 0.0283], ["O", "4e", 0.1153, 0.5122, 0.8055], ["O", "4e", 0.1352, 0.668, 0.2963], ["O", "4e", 0.3657, 0.6668, 0.738], ["O", "4e", 0.3767, 0.5045, 0.2338], ["O", "4e", 0.3947, 0.2183, 0.3958]], "relaxed_in": "r²SCAN", "starting_structure": "a measured one from the Crystallography Open Database"}, "values": {"filled_shells": {"Ga 4s": {"electrons_per_atom": 0.5, "centre_eV": -6.11, "lower_mark_eV": -7.5, "upper_mark_eV": -3.4}, "Ga 4p": {"electrons_per_atom": 0.8, "centre_eV": -3.95, "lower_mark_eV": -5.8, "upper_mark_eV": -1.8}, "Si 3p": {"electrons_per_atom": 0.9, "centre_eV": -4.35, "lower_mark_eV": -6.6, "upper_mark_eV": -1.7}, "O 2p": {"electrons_per_atom": 5.1, "centre_eV": -2.52, "lower_mark_eV": -6.1, "upper_mark_eV": -0.4}}, "shares_within_0.3_eV_of_the_valence_band_top_percent": {"O 2p": 97, "Si 3p": 1, "the rest": 2}, "shares_within_0.3_eV_of_the_conduction_band_bottom_percent": {"Ga 4s": 26, "O 2p": 6, "Si 3p": 2, "Ga 4p": 1, "the rest": 65}, "shares_of_the_highest_filled_state_percent": {"O 2p": 98, "the rest": 1}, "shares_of_the_lowest_empty_state_percent": {"Ga 4s": 25, "O 2p": 4, "Si 3p": 2, "the rest": 69}}, "ground_state": {"method": "r²SCAN", "program": "our DFT code", "energy_above_hull_meV_per_atom": 12, "magnetic_order": "none"}, "notes_on_the_results": {"notes": ["The rest of the states lies in shells that aren't named, such as most elements' outer s, or in no orbital, as between the atoms. At the conduction-band bottom it is so large that the named shells are a poor description. Most metals' empty p shells aren't projected on, so their neighbours' counts and shares take in part of that weight."]}, "run_times": {"this_property": ["Our DFT code, r²SCAN single point with density of states (40 atoms, 45 k-points, 539-point k-mesh for the density of states): 81 s on 16 vCPUs (AMD EPYC)."]}}